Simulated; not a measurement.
{"formula": "NiWO4", "space_group": "P2/c", "property": "the electronic and static permittivities, Born charges and optical vibrations at Γ", "method": {"name": "the dielectric response, starting from the crystal as relaxed in HSE06+D3", "program": "our DFT code", "run_in": "HSE06+D3", "as_run": ["Our DFT code calculated the response to a field and the vibrations at Γ by perturbation theory in HSE06+D3, for the relaxed crystal, in its magnetic order. The force constants come from a coarser k-mesh than usual, on which soft polar vibrations come out too soft."], "by_quantity": ["birefringence: HSE06+D3, of the electrons alone, at long wavelengths; in size", "refractive index: HSE06+D3, of the electrons alone, at long wavelengths"], "in_general": "Perturbation theory gives the electronic permittivity and, except in most magnets, the Born charges. Where it can't take the ground state's functional, another stands in. Harmonic vibrations give the ions' part. Against measurements, r²SCAN's electronic permittivity was typically 5% off (HSE06's 2%), at worst 31% high or 66% low, and the top frequency 3%. Across 120 crystals, r²SCAN's static permittivity was typically 4% off below 20, and 21% above. Our DFT code gives the electrons' response and force constants. A repeat uses VASP. Our own scripts take slopes where runs give only forces or Berry phases, impose symmetry and sum rules, find the modes, and apply Gonze and Lee's formulas."}, "notes": ["Our DFT code calculated the response to a field and the vibrations at Γ by perturbation theory in HSE06+D3, for the relaxed crystal, in its magnetic order. The force constants come from a coarser k-mesh than usual, on which soft polar vibrations come out too soft."], "caution": "Some of these results are doubtful; see the notes after them.", "values": {"electronic_permittivity": 4.91, "static_permittivity": 14.2, "refractive_index": 2.216, "birefringence": 0.119, "lowest_optical_vibration_at_Γ_in_cm⁻¹": 101, "highest_vibration_at_Γ_without_the_longitudinal_shift_in_cm⁻¹": 927, "highest_vibration_at_Γ_with_the_longitudinal_shift_in_cm⁻¹": 934}, "structure": {"cell": {"a": 4.575, "b": 5.635, "c": 4.875, "beta": 89.86}, "sites": [["Ni", "2e", 0, 0.1587, 0.25], ["W", "2f", 0.5, 0.68, 0.25], ["O", "4g", 0.2426, 0.1226, 0.5968], ["O", "4g", 0.2802, 0.3926, 0.0683]], "relaxed_in": "HSE06+D3", "starting_structure": "a measured one from the Crystallography Open Database"}, "notes_on_the_results": {"notes": ["Electronic permittivity ε∞, with the ions held: 4.71 along b, and from 4.78 to 5.24 in the plane of a and c, with a mean of 4.91. Well below the gap and above the vibrations, the mean gives a refractive index of 2.216, and the birefringence is 0.119.", "Born charges in e, as means over directions: Ni +2.59 (principal values +2.30, +2.44 and +3.02), W +6.61 (principal values +5.60, +6.33 and +7.91), O1 −2.21 (principal values −4.28, −1.42 and −0.93), O2 −2.39 (principal values −3.83, −2.34 and −0.99).", "Static permittivity, with the ions free and the cell held: 11.7 along b, and from 11.8 to 19.2 in the plane of a and c, with a mean of 14.2. Of the 9.32 that the ions add to the mean, 1.85 comes from the vibration at 268 cm⁻¹ (kinetic energy 63% O, 23% Ni and 14% W), 1.26 from that at 317 cm⁻¹ (67% O and 30% Ni) and 1.13 from that at 567 cm⁻¹ (89% O and 11% W). The lowest vibration that adds 0.1 or more is at 187 cm⁻¹ (48% Ni, 30% O and 22% W), and adds 0.26. The polar vibrations' mean frequency, weighted by what each adds and taken over inverse squares, is 313 cm⁻¹.", "Optical vibrations at Γ, without the longitudinal shift, run from 101 to 927 cm⁻¹, and number 33. The lowest one's kinetic energy is 88% W, and the highest one's 97% O. With the field that a long polar wave brings, the highest frequency in any direction is 934 cm⁻¹."], "on_the_method": {"caveats": ["D3's coefficients change steeply with this crystal's size, which may have given it a false cell, energy, modulus or magnetic order."]}}, "run_times": {"this_calculation": ["Our DFT code, HSE06+D3 DFPT Γ-point phonons with their ground state (24 atoms, 18 k-points, spin-polarised): 80 min on 32 vCPUs (AMD EPYC).", "Our DFT code, HSE06 single point (24 atoms, 18 k-points, spin-polarised): 1.9 min on 16 vCPUs (AMD EPYC).", "Our DFT code, HSE06 DFPT permittivity and Born charges with their ground state (24 atoms, 18 k-points, spin-polarised): 25 min on 32 vCPUs (Intel Xeon).", "Together these used 57 vCPU-hours."]}}